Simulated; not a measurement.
{"formula": "BeGaAlSe4", "space_group": "I-4", "property": "lattice thermal conductivity", "of": {"temperature_K": 600}, "method": {"name": "the phonons' Boltzmann equation with three-phonon, four-phonon and isotope scattering, and wave-like tunnelling between branches, on forces from r²SCAN", "program": "The DFT code, phono3py 4.13 and FourPhonon 1.3, with our own scripts for the force constants", "known_error": "In our test of r²SCAN near 300 K on 44 crystals that are bonded in three dimensions, it lay typically 13% above single crystals' measured values and 50% above polycrystals', and one in ten was off by a factor of 2."}, "notes": ["Ga and Al are ordered here on sites with like surroundings, over which a real sample may mix them at random. The conductivity is the ordered model's. Scattering by disorder is left out, so the disordered alloy's may be several times lower, above all where it mixes unlike masses.", "The conductivity is a mean over directions, for the perfect lattice as it is at 0 K, whether or not that survives to this temperature.", "The force constants were fitted to the forces in 206 randomly displaced supercells, with Born charges found by perturbation theory with r²SCAN.", "The strongest bonds set the cubic forces' share, which says little of a loosely held atom.", "The carriers' medians are weighted by the heat that each mode carries, and that of the free path needn't be the product of the other two. These medians follow whichever modes still carry the heat, so more scattering can raise them.", "Branches are counted from the lowest at each wavevector.", "The phonons' mesh has 1,694 wavevectors, and a listed mode's share of the heat is that of all its equivalent wavevectors together. The modes nearest Γ also stand for the longer waves that the mesh misses, so their shares, and those of the lowest frequencies, depend on the mesh.", "Tunnelling between branches is in the conductivity, and is left out of the shares of the heat and of the medians.", "The grains' walls are taken to scatter every phonon.", "Wavevectors q are in the reciprocal axes of the conventional cell.", "The remaining notes are on the crystal's structure and ground state.", "The gap in r²SCAN is typically 20 to 30% too narrow, by our tests."], "values": {"conductivity_W_per_m_K": 6.1, "conductivity_by_axis_W_per_m_K": {"a": 6.0, "b": 6.0, "c": 6.3}, "isotopically_pure_conductivity_W_per_m_K": 6.2, "conductivity_in_100_nm_grains_W_per_m_K": 3.6, "frequency_below_which_heat_is_carried_in_100_nm_grains_cm-1": {"50%": 60, "90%": 123}, "percent_of_heat_by_the_lowest_three_branches_in_100_nm_grains": 75, "lattice_thermal_diffusivity_mm2_per_s": 3.4, "isochoric_heat_capacity_MJ_per_m3_K": 1.78, "heat_carriers": {"median_free_path_nm": 58, "median_speed_km_per_s": 2.6, "median_lifetime_ps": 22, "percent_of_heat_capacity_that_carries_half_the_heat": 1.1}, "frequency_below_which_heat_is_carried_cm-1": {"50%": 46, "90%": 107}, "percent_of_heat_by_frequency_cm-1": {"0 to 20": 12, "20 to 40": 30, "40 to 60": 24, "60 to 80": 16, "80 to 100": 6, "100 to 120": 5, "120 to 140": 3, "over 140": 4}, "percent_of_heat_by_branch": {"1": 34, "2": 26, "3": 24, "4": 2, "5": 1, "6": 3, "7 to 21": 9}, "modes_that_carry_the_most_heat": [{"branch": 3, "at": "q = (1/11, 0, 0)", "equivalent_wavevectors": 4, "frequency_cm-1": 23, "speed_km_per_s": 4.1, "lifetime_ps": 99, "percent_of_heat": 3.6}, {"branch": 3, "at": "q = (1/11, 0, 1/7)", "equivalent_wavevectors": 8, "frequency_cm-1": 34, "speed_km_per_s": 4.5, "lifetime_ps": 42, "percent_of_heat": 2.9}, {"branch": 1, "at": "q = (1/11, 0, 1/7)", "equivalent_wavevectors": 8, "frequency_cm-1": 16, "speed_km_per_s": 2.3, "lifetime_ps": 150, "percent_of_heat": 2.5}, {"branch": 3, "at": "q = (0, 0, 1/7)", "equivalent_wavevectors": 2, "frequency_cm-1": 19, "speed_km_per_s": 4.3, "lifetime_ps": 150, "percent_of_heat": 2.2}, {"branch": 2, "at": "q = (1/11, 0, 0)", "equivalent_wavevectors": 4, "frequency_cm-1": 18, "speed_km_per_s": 3.0, "lifetime_ps": 110, "percent_of_heat": 2.1}, {"branch": 1, "at": "q = (1/11, 0, 0)", "equivalent_wavevectors": 4, "frequency_cm-1": 17, "speed_km_per_s": 3.0, "lifetime_ps": 100, "percent_of_heat": 2.0}, {"branch": 2, "at": "q = (1/11, 0, 1/7)", "equivalent_wavevectors": 8, "frequency_cm-1": 23, "speed_km_per_s": 3.2, "lifetime_ps": 54, "percent_of_heat": 1.9}, {"branch": 2, "at": "q = (1/11, 1/11, 1/7)", "equivalent_wavevectors": 8, "frequency_cm-1": 24, "speed_km_per_s": 2.7, "lifetime_ps": 66, "percent_of_heat": 1.5}], "heat_capacity_weighted_anharmonic_linewidth_percent_of_frequency": 1.7, "cubic_forces_at_classical_thermal_displacements_percent_of_harmonic": 22, "four_phonon_percent_of_heat_carrying_phonons_scattering": 10, "tunnelling_percent_of_conductivity": 1}, "structure": {"cell": {"a": 5.426, "c": 10.7}, "sites": [["Be", "2a", 0, 0, 0], ["Ga", "2c", 0, 0.5, 0.25], ["Al", "2d", 0, 0.5, 0.75], ["Se", "8g", 0.2461, 0.2489, 0.8868]], "relaxed_in": "r²SCAN", "starting_structure": "a calculated one from the Alexandria database"}, "ground_state": {"method": "r²SCAN", "program": "dft", "energy_above_hull_meV_per_atom": 0, "magnetic_order": "none"}, "notes_on_the_results": {"notes": ["The conductivity would be 12% higher without four-phonon scattering, and 1% lower in the relaxation-time approximation.", "Our own correction for the longest sound waves, which phono3py's mesh samples poorly, gives 10% of the conductivity.", "By the fitted force constants, the lowest optical mode at Γ is 97 cm⁻¹, moving the atoms mostly perpendicular to c, with 78% of its kinetic energy on Se and 18% on Ga; and the lowest mode of the waves that double the cell, at q = (1/2, 0, 1/2), is 63 cm⁻¹, with 72% of its kinetic energy on Se and 21% on Ga. A mode can be low because its atoms are heavy, so these shares needn't show which atom is held most loosely.", "A separate calculation of its harmonic spectrum, by frozen waves, found no imaginary mode at its own wavevectors."]}, "run_times": {"this_property": ["Drawing of randomly displaced supercells: 1 s on 4 vCPUs (AMD EPYC).", "r²SCAN single point, 54 runs: from 6 s to 24 s (both of those: 35 atoms, 12 k-points) on 16 vCPUs, summing to 8.4 min.", "r²SCAN single point, 156 runs: from 15 s (21 atoms, 12 k-points) to 57 s (35 atoms, 9 k-points) on 4 vCPUs (Intel Xeon), summing to 88 min.", "r²SCAN DFPT permittivity and Born charges with their ground state (7 atoms, 5×5×5 k-mesh, further k-points of its own for the field's response): 26 s on 16 vCPUs (Intel Xeon).", "phono3py and FourPhonon, phonon Boltzmann transport with three-phonon scattering and randomly sampled four-phonon processes, after a fit of force constants to given forces (7 atoms, 1,694 three-phonon q-points): 4.6 min on 16 vCPUs (Intel Xeon).", "Together these used 9.5 vCPU-hours."]}}